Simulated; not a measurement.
{"material": "anatase TiO₂ with 1 Er for Ti and 1 F for O in 16 formula units, in the lowest arrangement found, stress-free", "wanted": "its permittivity, soft modes and gap, as a capacitor's dielectric", "series": ["anatase TiO₂ with 1 M for Ti and 1 F for O in 16 formula units, in the lowest arrangement found, stress-free: M changes", "anatase TiO₂ with n times 1 Er for Ti and 1 F for O, in the lowest arrangement found, stress-free: the share changes", "anatase TiO₂ with 1 Er for Ti in 16 formula units, made neutral, in the lowest arrangement found, stress-free: what makes it neutral changes"], "method": "Plane-wave PAW DFT in VASP 6.6.1 (a patched build, r10), at 0 K and without spin, in a neutral periodic cell, Ti₁₅ErO₃₁F. It has a cutoff of 600 eV, mostly the GW potentials, a correction for Pulay stress, and 4 k-points, moved a quarter of a step off Γ. The 4f shell of Er is held in the core. The learned potential PET-MAD relaxed all 9 distinct arrangements of the added and missing atoms. It then searched for distortions from 196 shaken starts, and PBEsol relaxed its lowest minimum. The arrangements had two searches, of which the second and longer favoured symmetric ones, and replaced the first only if PBEsol put it 3 meV per formula unit lower. Each functional relaxed the atoms and the lattice itself, and went on downhill wherever a vibration at Γ was unstable, alone or with a strain, whose stiffness was taken from the learned potential. So only distortions with this cell's period were tried. Force constants are by central differences: along all 141 directions in PBEsol, and along the soft and polar ones (25 in r²SCAN+rVV10 and 26 in the LDA) in the others, with PBEsol's between the rest. Optical permittivities and Born charges are by perturbation theory, which VASP doesn't have for meta-GGAs. So each permittivity that is labelled r²SCAN+rVV10 has that functional's structure and forces, but PBEsol's optical part and Born charges on that structure. For fields of 1 MV/cm, the atoms are relaxed at fixed strain under the field's forces on their zero-field Born charges, with the symmetry that the field leaves. Gaps are on a finer mesh through Γ. A hybrid's is for the r²SCAN+rVV10 structure, as PBEsol's gap there plus the hybrid's change from it on a coarse mesh. The dielectric-dependent hybrid is PBE0 with its share of exact exchange set to 1 over PBEsol's mean optical permittivity there.", "definitions": "Permittivities are relative and at fixed strain, for one domain with classical ions at 0 K, and have no part from moving walls, hopping defects or carriers. a, b and c are the conventional axes of the ideal anatase structure, as this cell deforms them. Where it shears them, values along a, b and c are along the three perpendicular directions that lie nearest to them. A mean is a third of the trace. A numerical range is for every force constant being 0.1 eV/Å² stiffer or softer, and a permittivity is given as over a value where a direction that carries a dipole is too flat to resolve. The permittivity between two fields is the change in electric displacement over the change in field, each applied to the relaxed cell. An axis's soft mode is the lowest transverse vibration that gives at least a tenth of the ions' permittivity along it, or else the one that gives most. Where several give about a tenth, a slight change in the forces can change which that is. A negative frequency is an imaginary one. A polar distortion is one that allows a polarisation which the ions on their ideal sites wouldn't, and may be only a dopant's off-centring. Shifts are from the nearest ideal sites, less the anions' mean shift. Their polarisation has no part from the electrons, and includes that of the atoms that move around a dopant or vacancy, which isn't ferroelectricity. Space groups hold within 0.012 Å, and coordinations are Hoppe's effective ones. A cell's framework is the bonds of the cations on Ti's sites, up to 1.3 times each one's mean length. The cell counts as its phase while it keeps most of the ideal framework's bonds, gains few others, and keeps roughly its shape, so it may be tilted, distorted, or rebuilt around a dopant.", "known_errors": ["Against measurements, where the first method is judged by marks that were set beforehand. In these checks alone, a cell with any polar distortion counts as having a 1/ε of 0, since none of the measured crystals is ferroelectric.", "1/ε of rutile, anatase, SnO₂ and GeO₂ at room temperature, in r²SCAN+rVV10, PBEsol and the LDA: 7 values are off by a mean 27%, 31% and 21%, or with signs −23%, −31% and −19% (mark 20%). That misses.", "1/ε of rutile, titanates and BaZrO₃ under 50 K, in r²SCAN+rVV10, PBEsol and the LDA: 6 values are off by a mean 32%, 49% and 31%, or with signs −27%, −49% and −2.7% (mark 20%). That misses.", "1/ε between undoped oxides or their axes, in r²SCAN+rVV10, PBEsol and the LDA: 20 changes are off by 23%, 24% and 26% of their mean size (mark 50%); the sign is right in 20, 20 and 20 of 20 (mark 80%). That passes. Scored again afterwards, with each polar cell's own permittivity: 20 changes are off by 24%, 26% and 26% of their mean size; the sign is right in 20, 19 and 20 of 20.", "1/ε with doping or alloying, in rutile, perovskites and MgO, where Al in rutile has only a sign, in r²SCAN+rVV10, PBEsol and the LDA: 7 changes are off by 132%, 122% and 136% of their mean size (mark 50%); the sign is right in 8, 5 and 7 of 10 (mark 80%). That misses. Scored again afterwards, with each polar cell's own permittivity: 7 changes are off by 62%, 72% and 63% of their mean size; the sign is right in 8, 6 and 7 of 10.", "SrTiO₃'s permittivity between ±1 MV/cm at room temperature, from a fit that is probably extrapolated, and which of two directions in rutile a field lowers more, in r²SCAN+rVV10, PBEsol and the LDA: 1 value is off by 39%, 54% and 17%, or with signs 39%, 54% and 17% (mark 30%); the sign is right in 1, 1 and 1 of 1 (mark 100%). That misses.", "Undoped oxides' soft modes at room temperature, in r²SCAN+rVV10, PBEsol and the LDA: 11 values are off by a mean 17%, 27% and 15%, or with signs −14%, −27% and −9% (mark 15%). That misses.", "Undoped oxides' lattice constants at room temperature, in r²SCAN+rVV10, PBEsol and the LDA: 12 values are off by a mean 0.2%, 0.3% and 1.2%, or with signs −0.2%, −0.3% and −1.2% (mark 0.5%). That passes.", "Undoped oxides' optical permittivity, which for the first method is PBEsol's on its structure, in r²SCAN+rVV10, PBEsol and the LDA: 7 values are off by a mean 15%, 16% and 15%, or with signs 15%, 16% and 15% (mark 10%). That misses.", "Undoped oxides' gaps, mostly optical ones, in HSE06, the dielectric-dependent hybrid, r²SCAN+rVV10, PBEsol and the LDA: 18 values are off by a mean 8%, 6%, 29%, 42% and 40%, or with signs −2.6%, 3.0%, −29%, −42% and −40% (mark 10%); 11 changes are off by 38%, 20%, 38%, 48% and 43% of their mean size (mark 50%); the sign is right in 10, 11, 10, 9 and 10 of 11 (mark 80%). That passes.", "A ferroelectric cell's permittivity is that of one frozen domain. So a dopant or strain that makes it more polar can lower it here, and yet raise it at room temperature, by bringing the Curie point nearer. No such permittivity has a check against measurements.", "A finer k-mesh moved a soft mode's force constant by up to 0.1 eV/Å² in rutile, anatase and SrTiO₃, which is about 3% of a permittivity of 100, and 30% of one of 1,000. Equivalent axes can differ by as much. Four cases were repeated whole on finer meshes, which moved their gaps by under 1%.", "In the first 63 repeats in Quantum ESPRESSO, with other potentials, PBEsol's 1/ε differed by a median 3%. Soft crystals differed more: KTaO₃'s permittivity was about 330 here and 2,500 there, and BaO's 109 and 75.", "A doped cell is one arrangement, and not an average over them. So the arrangement, and the cell's shape, can decide the sign of a change, and of a trend with the share.", "The learned potential slightly favours polar forms. Of the first 135 cells that were searched again from another seed, two ended lower, by 1 and 4 meV per formula unit. "], "doubts": ["Some of these results are doubtful; see the notes after them."], "optical_permittivity_along_a_b_c": {"PBEsol on the r²SCAN+rVV10 structure": [6.31, 6.51, 5.94], "PBEsol": [6.3, 6.48, 5.93]}, "along b (the most polarisable axis in PBEsol)": {"static_permittivity's_numerical_range": {"r²SCAN+rVV10": [67.8, 72.0], "PBEsol": [69.8, 73.9]}, "permittivity_between_fields_of_±1_MV_per_cm": {"r²SCAN+rVV10": 85.6, "PBEsol": 93.7}, "polarisation_gained_in_each_field_uC_per_cm2": {"r²SCAN+rVV10": [9.48, 5.51], "PBEsol": [10.61, 5.81]}, "energy_stored_in_each_field_J_per_cm3": {"r²SCAN+rVV10": [2.94, 2.68], "PBEsol": [3.05, 2.84]}}, "its_share_of_the_ions'_permittivity": {"r²SCAN+rVV10": [0.58, 0.15, 0.28], "PBEsol": [0.59, 0.36, 0.12]}, "the_cell's_lowest_and_highest_optical_vibration_per_cm": {"PBEsol": [59, 825]}, "gap_eV": {"r²SCAN+rVV10": 2.56, "PBEsol": 2.16, "HSE06": 3.71, "dielectric-dependent hybrid": 3.61}, "dielectric-dependent_hybrid's_share_of_exact_exchange": 0.16, "space_group": {"r²SCAN+rVV10": "Pm, with a polar distortion", "PBEsol": "Pm, with a polar distortion", "LDA": "Pmm2, whose arrangement is itself polar"}, "a_b_c_A": {"r²SCAN+rVV10": [3.78, 3.8, 9.737], "PBEsol": [3.776, 3.796, 9.757]}, "angles_deg": {"r²SCAN+rVV10": [89.9, 90.0, 90.0], "PBEsol": [89.9, 90.0, 90.0]}, "volume_per_formula_unit_A3": {"r²SCAN+rVV10": 34.96, "PBEsol": 34.96}, "polarisation_of_the_ions'_shifts_by_formal_charges_uC_per_cm2": {"r²SCAN+rVV10": 2.1, "PBEsol": 2.2}, "what_explains_them_in_r²SCAN+rVV10": {"by_element": {"Ti": {"shortest_bond_A": 1.851, "coordination": 5.8, "largest_shift_A": 0.18}, "Er": {"shortest_bond_A": 2.096, "coordination": 5.8, "largest_shift_A": 0.01}, "O": {"largest_shift_A": 0.35}, "F": {"largest_shift_A": 0.56}}, "framework's_bonds": {"ideal": 96, "lost": 1, "new": 0}, "valence_edge": {"elements'_shares": {"O": 0.95}}, "conduction_edge": {"elements'_shares": {"Ti": 0.97}}}, "changes": {"from": "anatase TiO₂, stress-free", "the permittivity between fields of ±1 MV/cm along the most polarisable axis": {"r²SCAN+rVV10": 28.3, "PBEsol": 31.1, "methods_agree_on_the_sign": "yes"}, "the gap, in eV": {"r²SCAN+rVV10": 0.01, "PBEsol": 0.02, "HSE06": 0.02, "dielectric-dependent hybrid": 0.11, "methods_agree_on_the_sign": "too close to tell"}}, "r²SCAN+rVV10_structure": {"cell_A": [[7.56, 0.0, 0.0], [0.0, 7.599, 0.006], [0.0, 0.008, 9.737]], "fractional_positions": {"Ti": "0.0001 0.0060 0.0002; 0.2500 0.2502 0.5020; 0.9993 0.2505 0.2521; 0.2500 0.0045 0.7550; 0.0000 0.4975 0.0001; 0.2500 0.7503 0.5153; 0.9902 0.7505 0.2331; 0.2500 0.4949 0.7547; 0.4999 0.0060 0.0002; 0.7500 0.2495 0.5074; 0.5007 0.2505 0.2521; 0.7500 0.9930 0.7584; 0.5000 0.4975 0.0001; 0.5098 0.7505 0.2331; 0.7500 0.4904 0.7578", "Er": "0.7500 0.7497 0.4983", "O": "0.0008 0.0020 0.2048; 0.2500 0.2500 0.7107; 0.0009 0.2501 0.4571; 0.2500 0.0005 0.9595; 0.2500 0.0024 0.5501; 0.0047 0.2509 0.0455; 0.2500 0.2507 0.2970; 0.0022 0.0020 0.7980; 0.0001 0.4991 0.2049; 0.2500 0.7500 0.7095; 0.0304 0.7504 0.4309; 0.2500 0.5013 0.9592; 0.2500 0.4981 0.5500; 0.9943 0.7507 0.0358; 0.0021 0.4980 0.7977; 0.4992 0.0020 0.2048; 0.7500 0.2495 0.7221; 0.4991 0.2501 0.4571; 0.7500 0.0084 0.9631; 0.7500 0.0144 0.5596; 0.4953 0.2509 0.0455; 0.7500 0.2497 0.2974; 0.4978 0.0020 0.7980; 0.4999 0.4991 0.2049; 0.7500 0.7501 0.7274; 0.4696 0.7504 0.4309; 0.7500 0.4915 0.9628; 0.7500 0.4848 0.5586; 0.5057 0.7507 0.0358; 0.7500 0.7507 0.2698; 0.4979 0.4980 0.7977", "F": "0.2500 0.7500 0.2339"}}, "notes_on_the_results": {"doubts": ["In the LDA a vibration that carries a dipole is so soft that the static permittivity along b (the most polarisable axis in PBEsol) is uncertain by more than 20%.", "The functionals differ more than twofold on the static permittivity along b (the most polarisable axis in PBEsol).", "The cell has a polar distortion in r²SCAN+rVV10 and PBEsol but not in the LDA, so their static permittivities may lie on opposite sides of a polar instability.", "In r²SCAN+rVV10 and PBEsol a field of 1 MV/cm seems to switch the cell to another polarisation or form, which may even lie slightly lower, so the permittivity between the fields includes that jump, and may not be reversible.", "In r²SCAN+rVV10, PBEsol and the LDA the cell is polar, so its permittivity may be a frozen ferroelectric's, and far from that at room temperature."]}, "run_times": ["a search with the learned potential PET-MAD (48 atoms): 402 s on 16 vCPUs (AMD EPYC).", "a search with the learned potential PET-MAD (48 atoms): 347 s on 32 vCPUs (AMD EPYC).", "PBEsol relaxation in VASP, 2 runs (48 atoms): 163 to 612 s each on 32 vCPUs (AMD EPYC, Intel Xeon).", "PBEsol forces on displaced atoms in VASP, 7 runs (48 atoms): 1,818 to 2,910 s each on 32 vCPUs (AMD EPYC, Intel Xeon).", "r²SCAN+rVV10 relaxation in VASP (48 atoms): 1,480 s on 32 vCPUs (AMD EPYC).", "PBEsol permittivity and Born charges by perturbation theory in VASP, 2 runs (48 atoms): 2,087 to 2,467 s each on 32 vCPUs (AMD EPYC).", "r²SCAN+rVV10 forces on displaced atoms in VASP, 6 runs (48 atoms): 936 to 1,521 s each on 32 vCPUs (AMD EPYC, Intel Xeon).", "r²SCAN+rVV10 relaxation under constant forces in VASP, 6 runs (48 atoms): 774 to 2,053 s each on 32 vCPUs (Intel Xeon).", "r²SCAN+rVV10 levels on a fine mesh in VASP (48 atoms): 1,982 s on 32 vCPUs (AMD EPYC).", "PBEsol relaxation under constant forces in VASP, 2 runs (48 atoms): 464 to 1,246 s each on 32 vCPUs (Intel Xeon).", "PBEsol levels on a fine mesh in VASP, 2 runs (48 atoms): 798 to 1,132 s each on 32 vCPUs (AMD EPYC).", "LDA relaxation in VASP (48 atoms): 1,018 s on 32 vCPUs (Intel Xeon).", "LDA forces on displaced atoms in VASP, 3 runs (48 atoms): 167 to 1,612 s each on 32 vCPUs (AMD EPYC, Intel Xeon).", "LDA permittivity and Born charges by perturbation theory in VASP (48 atoms): 2,401 s on 32 vCPUs (AMD EPYC).", "LDA relaxation under constant forces in VASP (48 atoms): 531 s on 32 vCPUs (AMD EPYC).", "LDA levels on a fine mesh in VASP (48 atoms): 579 s on 32 vCPUs (Intel Xeon).", "HSE06 single point in VASP (48 atoms): 2,046 s on 32 vCPUs (AMD EPYC).", "dielectric-dependent hybrid single point in VASP (48 atoms): 962 s on 32 vCPUs (AMD EPYC)."]}